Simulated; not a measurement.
{"formula": "Ti2BrCl3", "space_group": "Pmn2_1", "property": "magnetic ordering temperature, exchange couplings and magnons", "method": {"name": "r²SCAN+U+rVV10 (U = 1.4 eV on Ti) fit to collinear orders' energies, with a classical Monte Carlo", "program": "The DFT code and UppASD 6.0.2", "known_error": "On oxides and fluorides with a U it was mostly too low, and came within a quarter of the measured ordering temperature for 7 of 9 in our first test but only 1 of 11 in a second, where it gave 0.1 to 2 times the measured one, and it was far too high for a ferromagnetic iodide."}, "notes": ["These values belong to the calculated collinear order, which may well not be the real one, and another order would have others.", "The couplings are from the energies of collinear orders, with the relaxed crystal held. 32 runs were made, in cells of up to 36 atoms. The k-meshes have 36 to 112 points.", "The Curie–Weiss temperature is much rougher than an ordering temperature, and can have the wrong sign where couplings compete.", "A coupling's neighbours are the number of such pairs that an atom of its first site has, on average.", "With the same couplings, quantum spins S would have mean-field and Curie–Weiss temperatures (S + 1)/S times as large as these classical ones.", "With a U the couplings and magnons may still be too strong. Classical spins order too low, which can hide that in the temperature.", "An element's sites are numbered as they come in the structure.", "The remaining notes are on the crystal's structure and ground state.", "In our tests on five chlorides and bromides, the gap in r²SCAN with a U was up to 1.5 eV too narrow.", "r²SCAN+U+rVV10 can choose the wrong magnetic order, or give one to a crystal that really has none."], "caution": "Some of these results are doubtful; see the notes after them.", "values": {"curie_temperature_K": 30, "mean_field_temperature_K": 73, "curie_weiss_temperature_K": -155, "model_keeps_the_order": true, "magnon_bandwidth_meV": 29, "mean_spins_with_what_they_induce_μB": {"Ti1": 2.0, "Ti2": 2.0}, "chief_couplings": [{"pair": "Ti1–Ti2", "distance_Å": 3.72, "neighbours": 2, "spins": "opposed", "J_meV": -7.29}, {"pair": "Ti1–Ti2", "distance_Å": 3.77, "neighbours": 2, "spins": "opposed", "J_meV": -5.91}, {"pair": "Ti1–Ti2", "distance_Å": 6.5, "neighbours": 2, "spins": "opposed", "J_meV": -0.65}, {"pair": "Ti1–Ti2", "distance_Å": 6.53, "neighbours": 2, "spins": "opposed", "J_meV": -0.86}, {"pair": "Ti1–Ti1", "distance_Å": 3.77, "neighbours": 2, "spins": "parallel", "J_meV": -4.92}, {"pair": "Ti1–Ti1", "distance_Å": 6.47, "neighbours": 2, "spins": "parallel", "J_meV": -0.75}, {"pair": "Ti1–Ti1", "distance_Å": 7.49, "neighbours": 4, "spins": "parallel", "J_meV": 0.29}, {"pair": "Ti2–Ti2", "distance_Å": 3.77, "neighbours": 2, "spins": "parallel", "J_meV": -6.16}, {"pair": "Ti2–Ti2", "distance_Å": 6.47, "neighbours": 2, "spins": "parallel", "J_meV": -0.63}, {"pair": "Ti2–Ti2", "distance_Å": 7.49, "neighbours": 4, "spins": "parallel", "J_meV": 0.31}, {"pair": "Ti2–Ti2", "distance_Å": 7.54, "neighbours": 2, "spins": "parallel", "J_meV": 0.62}]}, "structure": {"cell": {"a": 3.768, "b": 6.473, "c": 11.919}, "sites": [["Ti", "2a", 0, -0.0852, -0.0009], ["Ti", "2a", 0, 0.5805, 0.5], ["Br", "2a", 0, 0.2531, 0.8666], ["Cl", "2a", 0, 0.2478, 0.3832], ["Cl", "2a", 0, 0.5802, 0.1153], ["Cl", "2a", 0, 0.9176, 0.6138]], "relaxed_in": "r²SCAN+U+rVV10 (U = 1.4 eV on Ti)", "starting_structure": "a calculated one from the Open Quantum Materials Database"}, "ground_state": {"method": "r²SCAN+U+rVV10", "program": "dft", "energy_above_hull_meV_per_atom": 4, "magnetic_order": "ferrimagnetic", "kind_of_order_is_decided_in_this_method": null}, "notes_on_the_results": {"notes": ["They are fitted to E = −Σ J e·e over pairs of unit vectors, so a positive J favours parallel spins. There are 20 couplings, out to 7.5 Å, which take in those of longer bonds. Of the couplings, 9 are too small to tell from none, and taken as none. The fit misses the energies by 0.06 meV per spin, where those energies span 30 meV per spin.", "All of one atom's couplings add up to: Ti1 +19.2, Ti2 +18.3 meV. In such a sum each counts as positive where it favours this order. In the model, parallel spins lie 29 meV per spin above this order, with the structure held.", "In the model this order is stable against every small turn, so no spiral, canting or other order lies lower.", "In one direction its order has next to no stiffness, since its layers or chains are hardly coupled or since couplings cancel, and a lone layer or chain of such spins never quite orders. So the Monte Carlo's figure is only an estimate: the temperature at which the order spreads across the finite sample that was simulated, or across one of its layers. Whether and where the real crystal orders would depend on its anisotropy and on quantum fluctuations, which are left out. Couplings that oppose this order cancel 40% of those that favour it. The Monte Carlo's figure is sensitive to errors in that share.", "The magnons are from linear spin-wave theory without anisotropy, and long waves travel at 14 km/s in the fastest direction. The long waves' speed in the slowest direction couldn't be settled.", "The remaining notes are on the crystal's structure and ground state.", "Whether the kind of order is decided isn't given, since it didn't pass our checks.", "The crystal's relaxation moved far from the starting structure.", "Its opposed Ti moments are equal, as in an antiferromagnet, and it counts as ferrimagnetic only because no symmetry relates their sites."]}, "run_times": {"this_property": ["r²SCAN+U+rVV10 single point, 32 runs (spin-polarised): from 17 s (12 atoms, 112 k-points) to 7.9 min (36 atoms, 45 k-points) on 16 vCPUs (Intel Xeon), summing to 67 min.", "UppASD, classical Heisenberg Monte Carlo temperature scan with the model's ground state and spin waves (4 spins and 34 couplings per cell, supercells of some thousands of spins): 43 s on 16 vCPUs (AMD EPYC).", "Together these used 18 vCPU-hours."]}}